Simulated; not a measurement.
{"formula": "AgVP2S6", "space_group": "P2/c", "property": "Bader charges", "method": {"name": "r²SCAN+rVV10, with Bader's analysis of the density", "program": "our DFT code", "known_error": "In our tests on over 100 crystals, our DFT code's and VASP's mean charges of an element differed by 0.01 e in the median, and by about 0.3 e at most, in perchlorates, where our DFT code's match a calculation with all the electrons."}, "notes": ["Sites are numbered by element in the order of the structure's list, and are given only where an element's atoms differ by 0.05 e or more.", "A Bader charge is not an oxidation state: in a salt it's usually smaller, and in an alloy it also counts how the atoms share the space.", "Our own script averages the atoms' charges, and gives any maximum of the density on a bond between two like atoms of a non-metal or metalloid to those atoms.", "The remaining notes are on the crystal's structure and ground state.", "Without a U, the gap in r²SCAN+rVV10 of a compound with moments on an open d shell can be several times too narrow.", "r²SCAN+rVV10 can choose the wrong magnetic order, or give one to a crystal that really has none."], "caution": "The crystal's structure or ground state is in some doubt; see the notes after the results.", "values": {"mean_charges_e": {"Ag": 0.49, "V": 1.53, "P": 1.35, "S": -0.79}, "charges_of_unlike_sites_e": {"S1": -0.79, "S2": -0.75, "S3": -0.82}, "mean_basin_volumes_Å3": {"Ag": 18.3, "V": 9.9, "P": 10.7, "S": 25.9}}, "structure": {"cell": {"a": 6.767, "b": 10.647, "c": 5.929, "beta": 106.62}, "sites": [["Ag", "2e", 0, 0.0641, 0.25], ["V", "2e", 0, 0.4183, 0.25], ["P", "4g", 0.1705, 0.2529, 0.8003], ["S", "4g", 0.2284, 0.421, 0.991], ["S", "4g", 0.2402, 0.2694, 0.4882], ["S", "4g", 0.2826, 0.1023, 0.9851]], "relaxed_in": "r²SCAN+rVV10", "starting_structure": "a measured one from the Crystallography Open Database"}, "ground_state": {"method": "r²SCAN+rVV10", "program": "our DFT code", "energy_above_hull_meV_per_atom": 0, "magnetic_order": "antiferromagnetic"}, "notes_on_the_results": {"notes": ["The remaining notes are on the crystal's structure and ground state.", "Against the structure on which the magnetic orders were first compared, the lowest one's relaxation strains the crystal by up to 1.5% and shifts atoms by up to 0.13 Å."]}, "run_times": {"this_property": ["Our DFT code, r²SCAN+rVV10 single point with Bader charges (20 atoms, 100 k-points, spin-polarised): 48 s on 16 vCPUs (AMD EPYC)."]}}